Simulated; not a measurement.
{"material": "amorphous Si₀.₉Nd₀.₁O₁.₉₅ on GaN", "family": "amorphous insulators on GaN and silicon carbide", "design": {"channel": "GaN", "host": "Si", "guest": "Nd", "share": 0.1, "nitrogen": 0}, "what": "one periodic stack of amorphous Si₀.₉Nd₀.₁O₁.₉₅ and GaN(0001), with two interfaces", "formula": "Ga120Nd4H18N120O87Si36", "method": "Quenched from the melt with the learned potential PET-MAD, and partly relaxed in r²SCAN (our DFT code) with the channel's inner planes held. The barriers use this stack's line-up, HSE06 edges for the channel, and dielectric-dependent PBE0 edges for the vibrating glass. The channel is two mirrored halves, whose backs are capped with hydrogen and face each other across a gap.", "check_against_measurements": {"summary": "Barriers for holes were compared with 18 photoemission values from three groups, mostly of simple oxides on GaN. A change of insulator within one group's values was 0.63 eV off, against 1.03 eV for predicting no change, but among the metal oxides alone it was hardly better than predicting no change. Barriers for electrons failed the same check (1.6 eV off, no better than no change), and oxynitrides, the interface's own dipole and the other properties are unchecked.", "properties": {"barrier for holes": {"bar": "missed, with an error in a change of 0.63 eV, where 0.5 was allowed and predicting no change gives 1.03", "least_change_taken_as_resolved": "0.65 eV"}}, "failed": {"barrier for electrons": "an error in a change of 1.63 eV, against a bar of 0.50 and 1.60 for predicting no change"}}, "known_limit": "Against 12 measured cases on GaN and SiC, ten of this method's conduction edges were within about 0.8 eV, as often high as low. MgO's was about 3 eV too low, and that of an oxide of Al and Ti 1.5 eV too high. So a change in the barrier for electrons between insulators was no better than predicting none. Where our DFT code holds a lanthanide's 4f shell in the core, it uses pslibrary's PAW files with an added f projector. That projector was set by agreement with VASP, so a repeat in VASP isn't wholly independent.", "caveats": ["The learned potential treated Nd as La. DFT has Nd with its 4f shell in the core, so the edges leave out any 4f levels.", "By our own rule, a cell is partly crystallised if its cations' strongest Bragg peak is over half a perfect crystal's. Glassy ones have 0.15 to 0.4 of it, and some lie between.", "The hybrid's gaps of these glasses can miss those of real films by about 2 eV either way. Silica's is 9.9 eV against a measured 8.9 (Afanas'ev and Stesmans, 2000), and MgO's barriers on GaN are 2.3 eV for holes and 0.1 for electrons, against a measured 1.2 and 2.8 (Supardan and colleagues, 2019)."], "against_photoemission": "This very pair wasn't compared. In the check's SiO₂ on GaN, the barrier for holes is within 0.1 eV of the median of 2 series of measurements (whose values span 1.2 eV). This design may miss by another amount.", "quench_ps": 13.8, "partly_crystallised": false, "strongest_bragg_peak_of_the_cations": 0.219, "barriers_ev": {"electrons": 3.601, "holes": 1.948}, "r2scan_gap_at_one_k_point_ev": 2.041, "largest_force_left_ev_angstrom": 0.092, "structure_from_learned_potential": {"lattice_angstrom": [[9.567, 5.524, 0.0], [-9.567, 5.524, 0.0], [0.0, 0.0, 48.256]], "sites_fractional": [["Ga", 0.0019, 0.4984, 0.5836], ["Ga", 0.1686, 0.8363, 0.5797], ["Ga", 0.9995, 0.0026, 0.5804], ["Ga", 0.1675, 0.3357, 0.5794], ["Ga", 0.3361, 0.6731, 0.5791], ["Ga", 0.3349, 0.168, 0.5801], ["Ga", 0.4916, 0.5004, 0.5802], ["Ga", 0.6684, 0.8305, 0.5801], ["Ga", 0.509, 0.0057, 0.5803], ["Ga", 0.6724, 0.3434, 0.5836], ["Ga", 0.8342, 0.6775, 0.5795], ["Ga", 0.8374, 0.1705, 0.5834], ["N", 0.1631, 0.6677, 0.5689], ["N", 0.3374, 0.9994, 0.5681], ["N", 0.1699, 0.1717, 0.5669], ["N", 0.3281, 0.5031, 0.5663], ["N", 0.5066, 0.8376, 0.5664], ["N", 0.5026, 0.3367, 0.5692], ["N", 0.6594, 0.6616, 0.5665], ["N", 0.8316, 0.0014, 0.5688], ["N", 0.6739, 0.1778, 0.5692], ["N", 0.8394, 0.5092, 0.5697], ["N", 0.0064, 0.8391, 0.567], ["N", 0.0005, 0.3348, 0.5676], ["Ga", 0.1652, 0.6659, 0.5277], ["Ga", 0.3341, 0.9996, 0.5273], ["Ga", 0.1672, 0.1676, 0.5271], ["Ga", 0.3325, 0.5001, 0.5266], ["Ga", 0.5013, 0.834, 0.5269], ["Ga", 0.5012, 0.3341, 0.528], ["Ga", 0.6652, 0.666, 0.5268], ["Ga", 0.8328, 0.0007, 0.5279], ["Ga", 0.6687, 0.169, 0.5283], ["Ga", 0.8345, 0.5009, 0.5284], ["Ga", 0.001, 0.8342, 0.5269], ["Ga", 0.9998, 0.3334, 0.5276], ["N", 0.0, 0.5, 0.5144], ["N", 0.1667, 0.8333, 0.5144], ["N", 0.0, 0.0, 0.5144], ["N", 0.1667, 0.3333, 0.5144], ["N", 0.3333, 0.6667, 0.5144], ["N", 0.3333, 0.1667, 0.5144], ["N", 0.5, 0.5, 0.5144], ["N", 0.6667, 0.8333, 0.5144], ["N", 0.5, 0.0, 0.5144], ["N", 0.6667, 0.3333, 0.5144], ["N", 0.8333, 0.6667, 0.5144], ["N", 0.8333, 0.1667, 0.5144], ["Ga", 0.0, 0.5, 0.4738], ["Ga", 0.1667, 0.8333, 0.4738], ["Ga", 0.0, 0.0, 0.4738], ["Ga", 0.1667, 0.3333, 0.4738], ["Ga", 0.3333, 0.6667, 0.4738], ["Ga", 0.3333, 0.1667, 0.4738], ["Ga", 0.5, 0.5, 0.4738], ["Ga", 0.6667, 0.8333, 0.4738], ["Ga", 0.5, 0.0, 0.4738], ["Ga", 0.6667, 0.3333, 0.4738], ["Ga", 0.8333, 0.6667, 0.4738], ["Ga", 0.8333, 0.1667, 0.4738], ["N", 0.1667, 0.6667, 0.4605], ["N", 0.3333, 1.0, 0.4605], ["N", 0.1667, 0.1667, 0.4605], ["N", 0.3333, 0.5, 0.4605], ["N", 0.5, 0.8333, 0.4605], ["N", 0.5, 0.3333, 0.4605], ["N", 0.6667, 0.6667, 0.4605], ["N", 0.8333, 1.0, 0.4605], ["N", 0.6667, 0.1667, 0.4605], ["N", 0.8333, 0.5, 0.4605], ["N", 0.0, 0.8333, 0.4605], ["N", 1.0, 0.3333, 0.4605], ["Ga", 0.1667, 0.6667, 0.42], ["Ga", 0.3333, 1.0, 0.42], ["Ga", 0.1667, 0.1667, 0.42], ["Ga", 0.3333, 0.5, 0.42], ["Ga", 0.5, 0.8333, 0.42], ["Ga", 0.5, 0.3333, 0.42], ["Ga", 0.6667, 0.6667, 0.42], ["Ga", 0.8333, 1.0, 0.42], ["Ga", 0.6667, 0.1667, 0.42], ["Ga", 0.8333, 0.5, 0.42], ["Ga", 0.0, 0.8333, 0.42], ["Ga", 1.0, 0.3333, 0.42], ["N", 0.0, 0.5, 0.4067], ["N", 0.1667, 0.8333, 0.4067], ["N", 0.0, 0.0, 0.4067], ["N", 0.1667, 0.3333, 0.4067], ["N", 0.3333, 0.6667, 0.4067], ["N", 0.3333, 0.1667, 0.4067], ["N", 0.5, 0.5, 0.4067], ["N", 0.6667, 0.8333, 0.4067], ["N", 0.5, 0.0, 0.4067], ["N", 0.6667, 0.3333, 0.4067], ["N", 0.8333, 0.6667, 0.4067], ["N", 0.8333, 0.1667, 0.4067], ["Ga", 0.0, 0.5, 0.3662], ["Ga", 0.1667, 0.8333, 0.3662], ["Ga", 0.0, 0.0, 0.3662], ["Ga", 0.1667, 0.3333, 0.3662], ["Ga", 0.3333, 0.6667, 0.3662], ["Ga", 0.3333, 0.1667, 0.3662], ["Ga", 0.5, 0.5, 0.3662], ["Ga", 0.6667, 0.8333, 0.3662], ["Ga", 0.5, 0.0, 0.3662], ["Ga", 0.6667, 0.3333, 0.3662], ["Ga", 0.8333, 0.6667, 0.3662], ["Ga", 0.8333, 0.1667, 0.3662], ["N", 0.1667, 0.6667, 0.3529], ["N", 0.3333, 1.0, 0.3529], ["N", 0.1667, 0.1667, 0.3529], ["N", 0.3333, 0.5, 0.3529], ["N", 0.5, 0.8333, 0.3529], ["N", 0.5, 0.3333, 0.3529], ["N", 0.6667, 0.6667, 0.3529], ["N", 0.8333, 1.0, 0.3529], ["N", 0.6667, 0.1667, 0.3529], ["N", 0.8333, 0.5, 0.3529], ["N", 0.0, 0.8333, 0.3529], ["N", 1.0, 0.3333, 0.3529], ["H", 0.3333, 1.0, 0.3317], ["H", 0.1667, 0.1667, 0.3317], ["H", 0.3333, 0.5, 0.3317], ["H", 0.5, 0.8333, 0.3317], ["H", 0.6667, 0.6667, 0.3317], ["H", 0.6667, 0.1667, 0.3317], ["H", 0.8333, 0.5, 0.3317], ["H", 0.0, 0.8333, 0.3317], ["H", 1.0, 0.3333, 0.3317], ["Ga", 0.9957, 0.4996, 0.0024], ["Ga", 0.1622, 0.8299, 0.9989], ["Ga", 0.9995, 0.0029, 0.9996], ["Ga", 0.1719, 0.3427, 0.9997], ["Ga", 0.3382, 0.6682, 0.0007], ["Ga", 0.3343, 0.1712, 0.9974], ["Ga", 0.5022, 0.4979, 0.9981], ["Ga", 0.6657, 0.8378, 0.0022], ["Ga", 0.4951, 0.0026, 0.0015], ["Ga", 0.666, 0.3309, 0.9998], ["Ga", 0.8144, 0.6527, 0.9992], ["Ga", 0.8321, 0.1681, 0.0002], ["N", 0.1681, 0.6668, 0.0129], ["N", 0.3273, 0.0001, 0.0123], ["N", 0.1671, 0.171, 0.0114], ["N", 0.3336, 0.5021, 0.0147], ["N", 0.5002, 0.8389, 0.0136], ["N", 0.4989, 0.3315, 0.013], ["N", 0.66, 0.6709, 0.0137], ["N", 0.8333, 0.0023, 0.0139], ["N", 0.6645, 0.1651, 0.0138], ["N", 0.8294, 0.4987, 0.0145], ["N", 0.9908, 0.8271, 0.0108], ["N", 0.9999, 0.3315, 0.013], ["Ga", 0.1676, 0.6671, 0.0536], ["Ga", 0.3323, 0.0005, 0.0533], ["Ga", 0.1677, 0.168, 0.0529], ["Ga", 0.3336, 0.5, 0.054], ["Ga", 0.4999, 0.8338, 0.0542], ["Ga", 0.4995, 0.3331, 0.0531], ["Ga", 0.6653, 0.6664, 0.0539], ["Ga", 0.8337, 0.0006, 0.0541], ["Ga", 0.6667, 0.167, 0.0539], ["Ga", 0.8322, 0.4997, 0.0543], ["Ga", 0.9983, 0.8318, 0.0527], ["Ga", 0.0005, 0.3326, 0.0538], ["N", 0.0, 0.5, 0.0671], ["N", 0.1667, 0.8333, 0.0671], ["N", 0.0, 0.0, 0.0671], ["N", 0.1667, 0.3333, 0.0671], ["N", 0.3333, 0.6667, 0.0671], ["N", 0.3333, 0.1667, 0.0671], ["N", 0.5, 0.5, 0.0671], ["N", 0.6667, 0.8333, 0.0671], ["N", 0.5, 0.0, 0.0671], ["N", 0.6667, 0.3333, 0.0671], ["N", 0.8333, 0.6667, 0.0671], ["N", 0.8333, 0.1667, 0.0671], ["Ga", 0.0, 0.5, 0.1076], ["Ga", 0.1667, 0.8333, 0.1076], ["Ga", 0.0, 0.0, 0.1076], ["Ga", 0.1667, 0.3333, 0.1076], ["Ga", 0.3333, 0.6667, 0.1076], ["Ga", 0.3333, 0.1667, 0.1076], ["Ga", 0.5, 0.5, 0.1076], ["Ga", 0.6667, 0.8333, 0.1076], ["Ga", 0.5, 0.0, 0.1076], ["Ga", 0.6667, 0.3333, 0.1076], ["Ga", 0.8333, 0.6667, 0.1076], ["Ga", 0.8333, 0.1667, 0.1076], ["N", 0.1667, 0.6667, 0.1209], ["N", 0.3333, 1.0, 0.1209], ["N", 0.1667, 0.1667, 0.1209], ["N", 0.3333, 0.5, 0.1209], ["N", 0.5, 0.8333, 0.1209], ["N", 0.5, 0.3333, 0.1209], ["N", 0.6667, 0.6667, 0.1209], ["N", 0.8333, 1.0, 0.1209], ["N", 0.6667, 0.1667, 0.1209], ["N", 0.8333, 0.5, 0.1209], ["N", 0.0, 0.8333, 0.1209], ["N", 1.0, 0.3333, 0.1209], ["Ga", 0.1667, 0.6667, 0.1615], ["Ga", 0.3333, 1.0, 0.1615], ["Ga", 0.1667, 0.1667, 0.1615], ["Ga", 0.3333, 0.5, 0.1615], ["Ga", 0.5, 0.8333, 0.1615], ["Ga", 0.5, 0.3333, 0.1615], ["Ga", 0.6667, 0.6667, 0.1615], ["Ga", 0.8333, 1.0, 0.1615], ["Ga", 0.6667, 0.1667, 0.1615], ["Ga", 0.8333, 0.5, 0.1615], ["Ga", 0.0, 0.8333, 0.1615], ["Ga", 1.0, 0.3333, 0.1615], ["N", 0.0, 0.5, 0.1747], ["N", 0.1667, 0.8333, 0.1747], ["N", 0.0, 0.0, 0.1747], ["N", 0.1667, 0.3333, 0.1747], ["N", 0.3333, 0.6667, 0.1747], ["N", 0.3333, 0.1667, 0.1747], ["N", 0.5, 0.5, 0.1747], ["N", 0.6667, 0.8333, 0.1747], ["N", 0.5, 0.0, 0.1747], ["N", 0.6667, 0.3333, 0.1747], ["N", 0.8333, 0.6667, 0.1747], ["N", 0.8333, 0.1667, 0.1747], ["Ga", 0.0, 0.5, 0.2153], ["Ga", 0.1667, 0.8333, 0.2153], ["Ga", 0.0, 0.0, 0.2153], ["Ga", 0.1667, 0.3333, 0.2153], ["Ga", 0.3333, 0.6667, 0.2153], ["Ga", 0.3333, 0.1667, 0.2153], ["Ga", 0.5, 0.5, 0.2153], ["Ga", 0.6667, 0.8333, 0.2153], ["Ga", 0.5, 0.0, 0.2153], ["Ga", 0.6667, 0.3333, 0.2153], ["Ga", 0.8333, 0.6667, 0.2153], ["Ga", 0.8333, 0.1667, 0.2153], ["N", 0.1667, 0.6667, 0.2285], ["N", 0.3333, 1.0, 0.2285], ["N", 0.1667, 0.1667, 0.2285], ["N", 0.3333, 0.5, 0.2285], ["N", 0.5, 0.8333, 0.2285], ["N", 0.5, 0.3333, 0.2285], ["N", 0.6667, 0.6667, 0.2285], ["N", 0.8333, 1.0, 0.2285], ["N", 0.6667, 0.1667, 0.2285], ["N", 0.8333, 0.5, 0.2285], ["N", 0.0, 0.8333, 0.2285], ["N", 1.0, 0.3333, 0.2285], ["H", 0.3333, 1.0, 0.2497], ["H", 0.1667, 0.1667, 0.2497], ["H", 0.3333, 0.5, 0.2497], ["H", 0.5, 0.8333, 0.2497], ["H", 0.6667, 0.6667, 0.2497], ["H", 0.6667, 0.1667, 0.2497], ["H", 0.8333, 0.5, 0.2497], ["H", 0.0, 0.8333, 0.2497], ["H", 1.0, 0.3333, 0.2497], ["Si", 0.8809, 0.6836, 0.9172], ["O", 0.6769, 0.5829, 0.6437], ["O", 0.7021, 0.3775, 0.6211], ["O", 0.791, 0.5199, 0.9236], ["O", 0.1695, 0.612, 0.9316], ["O", 0.9018, 0.4994, 0.8248], ["Si", 0.8228, 0.0236, 0.7209], ["Si", 0.4086, 0.6741, 0.7328], ["O", 0.9807, 0.3695, 0.9169], ["Si", 0.8706, 0.4485, 0.756], ["Si", 0.066, 0.7461, 0.6526], ["O", 0.535, 0.8077, 0.7477], ["O", 0.3258, 0.8601, 0.9175], ["O", 0.8252, 0.7805, 0.6092], ["O", 0.0397, 0.9762, 0.8866], ["O", 0.1839, 0.3531, 0.7647], ["O", 0.8018, 0.9062, 0.8574], ["Si", 0.819, 0.5684, 0.8092], ["Si", 0.8699, 0.8926, 0.8856], ["O", 0.8033, 0.1484, 0.962], ["Si", 0.6636, 0.4356, 0.9459], ["O", 0.6495, 0.4681, 0.8185], ["Si", 0.6729, 0.0151, 0.9495], ["Si", 0.5807, 0.298, 0.8228], ["Si", 0.0746, 0.3016, 0.6989], ["O", 0.456, 0.8408, 0.6614], ["O", 0.5217, 0.3758, 0.9273], ["Si", 0.7687, 0.5026, 0.6429], ["O", 0.192, 0.1806, 0.8552], ["O", 0.1941, 0.4785, 0.8777], ["O", 0.9468, 0.1831, 0.7158], ["Nd", 0.6292, 0.6873, 0.8371], ["O", 0.0163, 0.4627, 0.7655], ["O", 0.0336, 0.321, 0.6671], ["O", 0.685, 0.27, 0.8414], ["Si", 0.4939, 0.8464, 0.629], ["O", 0.3135, 0.5613, 0.6597], ["Si", 0.8524, 0.9086, 0.9449], ["O", 0.2817, 0.6194, 0.7553], ["O", 0.7562, 0.2821, 0.7549], ["O", 0.4493, 0.5592, 0.7251], ["O", 0.7777, 0.6541, 0.7025], ["O", 0.6193, 0.8017, 0.6223], ["O", 0.6979, 0.8809, 0.9596], ["O", 0.8278, 0.9463, 0.9138], ["O", 0.3413, 0.247, 0.773], ["O", 0.4989, 0.1163, 0.7417], ["Si", 0.8541, 0.3412, 0.8359], ["Si", 0.466, 0.9953, 0.9269], ["Si", 0.0394, 0.3561, 0.8871], ["O", 0.2652, 0.1992, 0.9091], ["O", 0.9298, 0.6272, 0.6361], ["O", 0.5521, 0.0005, 0.6169], ["Si", 0.1689, 0.032, 0.6304], ["O", 0.0447, 0.7389, 0.9128], ["Nd", 0.5839, 0.1467, 0.6997], ["O", 0.4052, 0.4366, 0.8658], ["O", 0.1987, 0.2603, 0.6994], ["O", 0.4702, 0.6866, 0.8691], ["O", 0.9581, 0.4741, 0.9655], ["O", 0.7779, 0.446, 0.6737], ["O", 0.177, 0.3575, 0.6211], ["O", 0.3508, 0.7297, 0.6148], ["O", 0.3908, 0.6693, 0.9641], ["Si", 0.1402, 0.1434, 0.8871], ["O", 0.1475, 0.8686, 0.6279], ["O", 0.8927, 0.1912, 0.6201], ["Si", 0.6451, 0.9077, 0.7703], ["O", 0.1691, 0.821, 0.9615], ["O", 0.1274, 0.4397, 0.7176], ["O", 0.3723, 0.5298, 0.9168], ["O", 0.6802, 0.5471, 0.9703], ["Nd", 0.421, 0.3461, 0.7332], ["O", 0.8254, 0.5364, 0.7761], ["Si", 0.1753, 0.7604, 0.9321], ["O", 0.6907, 0.0183, 0.706], ["Si", 0.6043, 0.1617, 0.7675], ["O", 0.2979, 0.3684, 0.8153], ["O", 0.3499, 0.719, 0.7057], ["O", 0.896, 0.5152, 0.7247], ["Si", 0.3409, 0.5202, 0.9496], ["O", 0.0892, 0.1256, 0.7957], ["O", 0.6319, 0.3815, 0.7173], ["Si", 0.7724, 0.5058, 0.705], ["O", 0.5156, 0.9903, 0.9613], ["O", 0.8615, 0.7676, 0.9434], ["O", 0.355, 0.3471, 0.6567], ["O", 0.0412, 0.0355, 0.6165], ["O", 0.6587, 0.3063, 0.9621], ["O", 0.3909, 0.1886, 0.6932], ["Si", 0.2805, 0.2134, 0.677], ["O", 0.3294, 0.1527, 0.9599], ["Si", 0.0567, 0.4611, 0.9436], ["Si", 0.333, 0.3106, 0.8434], ["O", 0.4486, 0.5225, 0.6159], ["O", 0.8823, 0.2455, 0.8152], ["O", 0.79, 0.8331, 0.663], ["O", 0.3955, 0.4311, 0.9662], ["O", 0.6142, 0.0307, 0.7797], ["O", 0.6147, 0.0054, 0.918], ["O", 0.0406, 0.2108, 0.8902], ["O", 0.798, 0.9902, 0.7544], ["Si", 0.3172, 0.6994, 0.6733], ["O", 0.0201, 0.4661, 0.6206], ["O", 0.1743, 0.7022, 0.6652], ["O", 0.8209, 0.7261, 0.89], ["O", 0.6645, 0.841, 0.7985], ["O", 0.0086, 0.8064, 0.677], ["O", 0.8432, 0.7173, 0.8174], ["Si", 0.2247, 0.2681, 0.7876], ["O", 0.9816, 0.0214, 0.9622], ["O", 0.8893, 0.9272, 0.7101], ["O", 0.9292, 0.3496, 0.865], ["O", 0.1655, 0.4131, 0.9582], ["O", 0.3191, 0.1348, 0.6171], ["O", 0.4344, 0.2473, 0.8376], ["Nd", 0.8909, 0.0486, 0.8155], ["Si", 0.8699, 0.8079, 0.6889], ["Si", 0.7245, 0.744, 0.6354], ["O", 0.5649, 0.2301, 0.7927], ["Si", 0.0177, 0.3305, 0.6334], ["O", 0.4568, 0.1267, 0.917], ["Si", 0.3619, 0.5424, 0.8832], ["Si", 0.3902, 0.2175, 0.9301], ["O", 0.1663, 0.0723, 0.6623], ["Si", 0.1489, 0.4659, 0.7515], ["Si", 0.3305, 0.455, 0.6388]]}, "structure_after_r2scan": {"lattice_angstrom": [[9.567, 5.524, 0.0], [-9.567, 5.524, 0.0], [0.0, 0.0, 48.256]], "sites_fractional": [["Ga", 0.0027, 0.4942, 0.5841], ["Ga", 0.1692, 0.8322, 0.5785], ["Ga", 0.0011, 0.9992, 0.5811], ["Ga", 0.1686, 0.3329, 0.5799], ["Ga", 0.3366, 0.6691, 0.5793], ["Ga", 0.3341, 0.1623, 0.5812], ["Ga", 0.4926, 0.4969, 0.5805], ["Ga", 0.6678, 0.8268, 0.5806], ["Ga", 0.5093, 0.001, 0.5812], ["Ga", 0.6728, 0.34, 0.5844], ["Ga", 0.8349, 0.6722, 0.5796], ["Ga", 0.8381, 0.167, 0.5839], ["N", 0.164, 0.6633, 0.5688], ["N", 0.339, 0.996, 0.568], ["N", 0.1706, 0.1686, 0.5675], ["N", 0.3292, 0.4998, 0.5665], ["N", 0.5068, 0.8342, 0.5665], ["N", 0.502, 0.3321, 0.5697], ["N", 0.6607, 0.6594, 0.5669], ["N", 0.8325, 0.9975, 0.5693], ["N", 0.6739, 0.1739, 0.5699], ["N", 0.8401, 0.5048, 0.5698], ["N", 0.0064, 0.8358, 0.5669], ["N", 0.0014, 0.3312, 0.5678], ["Ga", 0.1653, 0.6651, 0.5277], ["Ga", 0.3347, 0.9998, 0.5274], ["Ga", 0.1674, 0.1675, 0.5275], ["Ga", 0.3325, 0.4997, 0.5268], ["Ga", 0.5014, 0.8339, 0.527], ["Ga", 0.5009, 0.3333, 0.5284], ["Ga", 0.6652, 0.6659, 0.527], ["Ga", 0.8329, 0.0003, 0.5282], ["Ga", 0.6686, 0.1686, 0.5288], ["Ga", 0.8346, 0.5003, 0.5286], ["Ga", 0.0008, 0.8341, 0.5269], ["Ga", 0.0, 0.333, 0.5278], ["N", 0.0, 0.5, 0.5144], ["N", 0.1667, 0.8333, 0.5144], ["N", 0.0, 0.0, 0.5144], ["N", 0.1667, 0.3333, 0.5144], ["N", 0.3333, 0.6667, 0.5144], ["N", 0.3333, 0.1667, 0.5144], ["N", 0.5, 0.5, 0.5144], ["N", 0.6667, 0.8333, 0.5144], ["N", 0.5, 0.0, 0.5144], ["N", 0.6667, 0.3333, 0.5144], ["N", 0.8333, 0.6667, 0.5144], ["N", 0.8333, 0.1667, 0.5144], ["Ga", 0.0, 0.5, 0.4738], ["Ga", 0.1667, 0.8333, 0.4738], ["Ga", 0.0, 0.0, 0.4738], ["Ga", 0.1667, 0.3333, 0.4738], ["Ga", 0.3333, 0.6667, 0.4738], ["Ga", 0.3333, 0.1667, 0.4738], ["Ga", 0.5, 0.5, 0.4738], ["Ga", 0.6667, 0.8333, 0.4738], ["Ga", 0.5, 0.0, 0.4738], ["Ga", 0.6667, 0.3333, 0.4738], ["Ga", 0.8333, 0.6667, 0.4738], ["Ga", 0.8333, 0.1667, 0.4738], ["N", 0.1667, 0.6667, 0.4605], ["N", 0.3333, 1.0, 0.4605], ["N", 0.1667, 0.1667, 0.4605], ["N", 0.3333, 0.5, 0.4605], ["N", 0.5, 0.8333, 0.4605], ["N", 0.5, 0.3333, 0.4605], ["N", 0.6667, 0.6667, 0.4605], ["N", 0.8333, 1.0, 0.4605], ["N", 0.6667, 0.1667, 0.4605], ["N", 0.8333, 0.5, 0.4605], ["N", 0.0, 0.8333, 0.4605], ["N", 1.0, 0.3333, 0.4605], ["Ga", 0.1667, 0.6667, 0.42], ["Ga", 0.3333, 1.0, 0.42], ["Ga", 0.1667, 0.1667, 0.42], ["Ga", 0.3333, 0.5, 0.42], ["Ga", 0.5, 0.8333, 0.42], ["Ga", 0.5, 0.3333, 0.42], ["Ga", 0.6667, 0.6667, 0.42], ["Ga", 0.8333, 1.0, 0.42], ["Ga", 0.6667, 0.1667, 0.42], ["Ga", 0.8333, 0.5, 0.42], ["Ga", 0.0, 0.8333, 0.42], ["Ga", 1.0, 0.3333, 0.42], ["N", 0.0, 0.5, 0.4067], ["N", 0.1667, 0.8333, 0.4067], ["N", 0.0, 0.0, 0.4067], ["N", 0.1667, 0.3333, 0.4067], ["N", 0.3333, 0.6667, 0.4067], ["N", 0.3333, 0.1667, 0.4067], ["N", 0.5, 0.5, 0.4067], ["N", 0.6667, 0.8333, 0.4067], ["N", 0.5, 0.0, 0.4067], ["N", 0.6667, 0.3333, 0.4067], ["N", 0.8333, 0.6667, 0.4067], ["N", 0.8333, 0.1667, 0.4067], ["Ga", 0.0, 0.5, 0.3662], ["Ga", 0.1667, 0.8333, 0.3662], ["Ga", 0.0, 0.0, 0.3662], ["Ga", 0.1667, 0.3333, 0.3662], ["Ga", 0.3333, 0.6667, 0.3662], ["Ga", 0.3333, 0.1667, 0.3662], ["Ga", 0.5, 0.5, 0.3662], ["Ga", 0.6667, 0.8333, 0.3662], ["Ga", 0.5, 0.0, 0.3662], ["Ga", 0.6667, 0.3333, 0.3662], ["Ga", 0.8333, 0.6667, 0.3662], ["Ga", 0.8333, 0.1667, 0.3662], ["N", 0.1667, 0.6667, 0.3529], ["N", 0.3333, 1.0, 0.3529], ["N", 0.1667, 0.1667, 0.3529], ["N", 0.3333, 0.5, 0.3529], ["N", 0.5, 0.8333, 0.3529], ["N", 0.5, 0.3333, 0.3529], ["N", 0.6667, 0.6667, 0.3529], ["N", 0.8333, 1.0, 0.3529], ["N", 0.6667, 0.1667, 0.3529], ["N", 0.8333, 0.5, 0.3529], ["N", 0.0, 0.8333, 0.3529], ["N", 1.0, 0.3333, 0.3529], ["H", 0.3333, 1.0, 0.3317], ["H", 0.1667, 0.1667, 0.3317], ["H", 0.3333, 0.5, 0.3317], ["H", 0.5, 0.8333, 0.3317], ["H", 0.6667, 0.6667, 0.3317], ["H", 0.6667, 0.1667, 0.3317], ["H", 0.8333, 0.5, 0.3317], ["H", 0.0, 0.8333, 0.3317], ["H", 1.0, 0.3333, 0.3317], ["Ga", 0.9967, 0.4978, 0.0023], ["Ga", 0.163, 0.8283, 0.9988], ["Ga", 0.9995, 0.0013, 0.9993], ["Ga", 0.1737, 0.3419, 0.9998], ["Ga", 0.3393, 0.6666, 0.001], ["Ga", 0.3348, 0.1696, 0.9981], ["Ga", 0.504, 0.4964, 0.9986], ["Ga", 0.6663, 0.8367, 0.0021], ["Ga", 0.4956, 0.0014, 0.0014], ["Ga", 0.6666, 0.3296, 0.0001], ["Ga", 0.8155, 0.6514, 0.9991], ["Ga", 0.8324, 0.1666, 0.0002], ["N", 0.1688, 0.6652, 0.0129], ["N", 0.3279, 0.9981, 0.0125], ["N", 0.167, 0.1692, 0.0115], ["N", 0.3349, 0.5011, 0.0152], ["N", 0.5013, 0.8381, 0.0137], ["N", 0.4999, 0.3301, 0.0135], ["N", 0.6617, 0.6704, 0.0137], ["N", 0.8339, 0.001, 0.0139], ["N", 0.665, 0.1636, 0.0139], ["N", 0.8308, 0.4977, 0.0145], ["N", 0.9918, 0.8262, 0.0107], ["N", 0.0005, 0.3299, 0.0132], ["Ga", 0.1675, 0.6668, 0.0535], ["Ga", 0.3324, 0.0002, 0.0533], ["Ga", 0.1674, 0.1678, 0.0529], ["Ga", 0.3335, 0.4998, 0.0542], ["Ga", 0.5001, 0.8339, 0.0542], ["Ga", 0.4997, 0.333, 0.0533], ["Ga", 0.6654, 0.6665, 0.0539], ["Ga", 0.8337, 0.0005, 0.054], ["Ga", 0.6666, 0.1668, 0.0539], ["Ga", 0.8324, 0.4997, 0.0542], ["Ga", 0.9983, 0.8317, 0.0525], ["Ga", 0.0005, 0.3324, 0.0537], ["N", 0.0, 0.5, 0.0671], ["N", 0.1667, 0.8333, 0.0671], ["N", 0.0, 0.0, 0.0671], ["N", 0.1667, 0.3333, 0.0671], ["N", 0.3333, 0.6667, 0.0671], ["N", 0.3333, 0.1667, 0.0671], ["N", 0.5, 0.5, 0.0671], ["N", 0.6667, 0.8333, 0.0671], ["N", 0.5, 0.0, 0.0671], ["N", 0.6667, 0.3333, 0.0671], ["N", 0.8333, 0.6667, 0.0671], ["N", 0.8333, 0.1667, 0.0671], ["Ga", 0.0, 0.5, 0.1076], ["Ga", 0.1667, 0.8333, 0.1076], ["Ga", 0.0, 0.0, 0.1076], ["Ga", 0.1667, 0.3333, 0.1076], ["Ga", 0.3333, 0.6667, 0.1076], ["Ga", 0.3333, 0.1667, 0.1076], ["Ga", 0.5, 0.5, 0.1076], ["Ga", 0.6667, 0.8333, 0.1076], ["Ga", 0.5, 0.0, 0.1076], ["Ga", 0.6667, 0.3333, 0.1076], ["Ga", 0.8333, 0.6667, 0.1076], ["Ga", 0.8333, 0.1667, 0.1076], ["N", 0.1667, 0.6667, 0.1209], ["N", 0.3333, 1.0, 0.1209], ["N", 0.1667, 0.1667, 0.1209], ["N", 0.3333, 0.5, 0.1209], ["N", 0.5, 0.8333, 0.1209], ["N", 0.5, 0.3333, 0.1209], ["N", 0.6667, 0.6667, 0.1209], ["N", 0.8333, 1.0, 0.1209], ["N", 0.6667, 0.1667, 0.1209], ["N", 0.8333, 0.5, 0.1209], ["N", 0.0, 0.8333, 0.1209], ["N", 1.0, 0.3333, 0.1209], ["Ga", 0.1667, 0.6667, 0.1615], ["Ga", 0.3333, 1.0, 0.1615], ["Ga", 0.1667, 0.1667, 0.1615], ["Ga", 0.3333, 0.5, 0.1615], ["Ga", 0.5, 0.8333, 0.1615], ["Ga", 0.5, 0.3333, 0.1615], ["Ga", 0.6667, 0.6667, 0.1615], ["Ga", 0.8333, 1.0, 0.1615], ["Ga", 0.6667, 0.1667, 0.1615], ["Ga", 0.8333, 0.5, 0.1615], ["Ga", 0.0, 0.8333, 0.1615], ["Ga", 1.0, 0.3333, 0.1615], ["N", 0.0, 0.5, 0.1747], ["N", 0.1667, 0.8333, 0.1747], ["N", 0.0, 0.0, 0.1747], ["N", 0.1667, 0.3333, 0.1747], ["N", 0.3333, 0.6667, 0.1747], ["N", 0.3333, 0.1667, 0.1747], ["N", 0.5, 0.5, 0.1747], ["N", 0.6667, 0.8333, 0.1747], ["N", 0.5, 0.0, 0.1747], ["N", 0.6667, 0.3333, 0.1747], ["N", 0.8333, 0.6667, 0.1747], ["N", 0.8333, 0.1667, 0.1747], ["Ga", 0.0, 0.5, 0.2153], ["Ga", 0.1667, 0.8333, 0.2153], ["Ga", 0.0, 0.0, 0.2153], ["Ga", 0.1667, 0.3333, 0.2153], ["Ga", 0.3333, 0.6667, 0.2153], ["Ga", 0.3333, 0.1667, 0.2153], ["Ga", 0.5, 0.5, 0.2153], ["Ga", 0.6667, 0.8333, 0.2153], ["Ga", 0.5, 0.0, 0.2153], ["Ga", 0.6667, 0.3333, 0.2153], ["Ga", 0.8333, 0.6667, 0.2153], ["Ga", 0.8333, 0.1667, 0.2153], ["N", 0.1667, 0.6667, 0.2285], ["N", 0.3333, 1.0, 0.2285], ["N", 0.1667, 0.1667, 0.2285], ["N", 0.3333, 0.5, 0.2285], ["N", 0.5, 0.8333, 0.2285], ["N", 0.5, 0.3333, 0.2285], ["N", 0.6667, 0.6667, 0.2285], ["N", 0.8333, 1.0, 0.2285], ["N", 0.6667, 0.1667, 0.2285], ["N", 0.8333, 0.5, 0.2285], ["N", 0.0, 0.8333, 0.2285], ["N", 1.0, 0.3333, 0.2285], ["H", 0.3333, 1.0, 0.2497], ["H", 0.1667, 0.1667, 0.2497], ["H", 0.3333, 0.5, 0.2497], ["H", 0.5, 0.8333, 0.2497], ["H", 0.6667, 0.6667, 0.2497], ["H", 0.6667, 0.1667, 0.2497], ["H", 0.8333, 0.5, 0.2497], ["H", 0.0, 0.8333, 0.2497], ["H", 1.0, 0.3333, 0.2497], ["Si", 0.8792, 0.6763, 0.9172], ["O", 0.6701, 0.5725, 0.6464], ["O", 0.7018, 0.3751, 0.6218], ["O", 0.7886, 0.513, 0.9238], ["O", 0.17, 0.6052, 0.9318], ["O", 0.9046, 0.4924, 0.8246], ["Si", 0.8168, 0.0152, 0.7226], ["Si", 0.4076, 0.6529, 0.7348], ["O", 0.9872, 0.356, 0.9179], ["Si", 0.8649, 0.4301, 0.756], ["Si", 0.0651, 0.7343, 0.6574], ["O", 0.538, 0.7857, 0.7492], ["O", 0.3254, 0.8531, 0.9177], ["O", 0.8296, 0.7608, 0.6111], ["O", 0.0383, 0.9667, 0.8887], ["O", 0.1836, 0.3382, 0.766], ["O", 0.8068, 0.8983, 0.8566], ["Si", 0.8217, 0.5605, 0.809], ["Si", 0.8697, 0.885, 0.8855], ["O", 0.8015, 0.1438, 0.9623], ["Si", 0.6618, 0.43, 0.9461], ["O", 0.6526, 0.4635, 0.8194], ["Si", 0.672, 0.0114, 0.9493], ["Si", 0.5871, 0.2943, 0.825], ["Si", 0.0738, 0.2901, 0.6994], ["O", 0.4588, 0.8248, 0.6622], ["O", 0.5187, 0.369, 0.9281], ["Si", 0.7578, 0.4881, 0.6462], ["O", 0.2013, 0.1645, 0.8572], ["O", 0.2028, 0.4722, 0.8794], ["O", 0.9451, 0.1711, 0.716], ["Nd", 0.6362, 0.679, 0.8369], ["O", 0.0094, 0.4411, 0.7656], ["O", 0.0344, 0.3137, 0.6676], ["O", 0.6912, 0.273, 0.8451], ["Si", 0.4956, 0.8342, 0.6298], ["O", 0.3139, 0.5478, 0.6607], ["Si", 0.8501, 0.9021, 0.9444], ["O", 0.2785, 0.6046, 0.7567], ["O", 0.7481, 0.2628, 0.7547], ["O", 0.4407, 0.532, 0.7284], ["O", 0.7731, 0.6434, 0.7033], ["O", 0.6252, 0.7942, 0.6229], ["O", 0.6971, 0.8771, 0.9595], ["O", 0.8225, 0.9373, 0.9133], ["O", 0.3459, 0.2402, 0.7776], ["O", 0.4859, 0.1102, 0.7448], ["Si", 0.8576, 0.3381, 0.8377], ["Si", 0.4644, 0.9904, 0.9267], ["Si", 0.0456, 0.3514, 0.8874], ["O", 0.2566, 0.1942, 0.9118], ["O", 0.9236, 0.607, 0.6441], ["O", 0.5514, 0.9876, 0.6175], ["Si", 0.1635, 0.0145, 0.6318], ["O", 0.0427, 0.7297, 0.9131], ["Nd", 0.589, 0.1549, 0.7045], ["O", 0.409, 0.4238, 0.8682], ["O", 0.1989, 0.2496, 0.6998], ["O", 0.4813, 0.6771, 0.8696], ["O", 0.959, 0.4674, 0.9655], ["O", 0.7423, 0.4153, 0.6767], ["O", 0.177, 0.3508, 0.6214], ["O", 0.354, 0.7164, 0.6155], ["O", 0.3936, 0.6662, 0.9648], ["Si", 0.1388, 0.134, 0.888], ["O", 0.1375, 0.8511, 0.6317], ["O", 0.893, 0.1879, 0.6205], ["Si", 0.641, 0.8944, 0.7714], ["O", 0.1678, 0.8129, 0.9616], ["O", 0.1275, 0.4264, 0.7186], ["O", 0.3811, 0.5286, 0.9179], ["O", 0.6795, 0.5419, 0.9707], ["Nd", 0.3993, 0.3153, 0.7355], ["O", 0.8229, 0.5204, 0.7762], ["Si", 0.1744, 0.753, 0.9321], ["O", 0.6839, 0.013, 0.709], ["Si", 0.5973, 0.1483, 0.7694], ["O", 0.2937, 0.3593, 0.8184], ["O", 0.3567, 0.7017, 0.7071], ["O", 0.886, 0.4949, 0.7245], ["Si", 0.3442, 0.5174, 0.9502], ["O", 0.0875, 0.1169, 0.7986], ["O", 0.621, 0.3787, 0.7228], ["Si", 0.7573, 0.4921, 0.7075], ["O", 0.5146, 0.9862, 0.9613], ["O", 0.8596, 0.7612, 0.9433], ["O", 0.3535, 0.3326, 0.6563], ["O", 0.0386, 0.0225, 0.6174], ["O", 0.658, 0.3019, 0.9626], ["O", 0.3914, 0.179, 0.6942], ["Si", 0.2813, 0.2029, 0.6776], ["O", 0.3307, 0.1466, 0.961], ["Si", 0.0587, 0.4543, 0.9438], ["Si", 0.3362, 0.3001, 0.8454], ["O", 0.449, 0.5118, 0.6163], ["O", 0.878, 0.2326, 0.8185], ["O", 0.8011, 0.8269, 0.6635], ["O", 0.3952, 0.4265, 0.9672], ["O", 0.6008, 0.0115, 0.7801], ["O", 0.6142, 0.003, 0.9179], ["O", 0.0376, 0.2008, 0.8879], ["O", 0.7963, 0.9855, 0.7565], ["Si", 0.3207, 0.6865, 0.675], ["O", 0.023, 0.4628, 0.621], ["O", 0.1781, 0.6927, 0.6684], ["O", 0.8191, 0.7183, 0.8899], ["O", 0.6636, 0.8318, 0.8001], ["O", 0.015, 0.8008, 0.682], ["O", 0.8477, 0.7103, 0.8169], ["Si", 0.224, 0.2582, 0.7906], ["O", 0.9786, 0.0147, 0.9619], ["O", 0.8775, 0.9129, 0.7124], ["O", 0.9408, 0.362, 0.8663], ["O", 0.1688, 0.4109, 0.9592], ["O", 0.3129, 0.1129, 0.6175], ["O", 0.4396, 0.2406, 0.8391], ["Nd", 0.8823, 0.0366, 0.8152], ["Si", 0.8705, 0.7994, 0.691], ["Si", 0.7281, 0.7337, 0.6367], ["O", 0.5757, 0.2215, 0.7958], ["Si", 0.0193, 0.3262, 0.634], ["O", 0.4505, 0.1196, 0.9172], ["Si", 0.3709, 0.5355, 0.8841], ["Si", 0.3864, 0.2114, 0.931], ["O", 0.165, 0.0617, 0.6633], ["Si", 0.1471, 0.4503, 0.7525], ["Si", 0.3311, 0.4443, 0.6393]]}, "definitions": "The barrier for holes is the channel's valence edge less the insulator's, and that for electrons is the insulator's conduction edge less the channel's. By our own rule, the glass's valence edge passes over one filled level for every 20 anions, which in oxides usually puts it 0.2 to 0.7 eV under the highest, and with nitrogen can put it further. Its conduction edge passes over up to as many empty levels that are spread over fewer than ten atoms.", "run_times": ["r²SCAN and HSE06 on the channel's crystal in our DFT code (4 atoms): 11 s on 16 vCPUs (Intel Xeon).", "melt, quench and vibrations of the glass with PET-MAD, 6 runs (115 atoms): 2,037 to 2,309 s each on 4 vCPUs (AMD EPYC).", "r²SCAN relaxation of the glass in our DFT code, 6 runs (115 atoms): 289 to 580 s each on 16 vCPUs (Intel Xeon).", "levels of the glass in our DFT code, once with HSE06 and twice with dielectric-dependent PBE0, 6 runs (115 atoms): 316 to 948 s each on 16 vCPUs (Intel Xeon).", "melt and quench of the insulator on the channel with PET-MAD, 10 runs (295 atoms): 845 to 1,666 s each on 16 vCPUs (AMD EPYC, Intel Xeon).", "r²SCAN relaxation of the stack in our DFT code, 10 runs (385 atoms): 523 to 1,460 s each on 16 vCPUs (Intel Xeon)."]}